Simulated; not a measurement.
{"formula": "Y2Ni3ZnSi4", "space_group": "P-4m2", "property": "relaxed structure and formation energy", "method": {"name": "r²SCAN", "program": "dft", "known_error": "On alloys and other crystals with few anions or none in our tests, it missed measured formation enthalpies by 0.05 eV per atom and volumes by 1.5% on average. Its competing phases and elements may have used any of our builds. Put on one zero, their energies agreed within 0.13 meV per atom in nine of ten, but about one magnetic run in fifty ended in another state."}, "notes": ["A learned potential took the relaxation's first steps, and DFT finished it. No distortion of lower symmetry was looked for, except any that an order of spins or orbitals brings, so the crystal may be unstable against one.", "The hull is built from a list of measured and predicted phases of these elements, in the same method. Most of those were relaxed by a learned potential and then loosely by DFT, which in a few left the potential's cell as it was.", "In our tests the cohesive energies of 22 transition metals missed by 0.4 eV per atom on average, and a compound carries its elements' errors in proportion.", "The states at the Fermi level are averaged over about 0.1 eV.", "A label such as Ni1 counts that element's sites, in the structure's order.", "Our list of phases has no other structure of this formula, so none was compared."], "structure": {"cell": {"a": 3.945, "c": 9.708}, "sites": [["Y", "2g", 0, 0.5, 0.2572], ["Ni", "1a", 0, 0, 0], ["Ni", "2g", 0, 0.5, 0.6211], ["Zn", "1b", 0.5, 0.5, 0], ["Si", "1c", 0.5, 0.5, 0.5], ["Si", "1d", 0, 0, 0.5], ["Si", "2g", 0, 0.5, 0.8563]], "relaxed_in": "r²SCAN", "before_relaxation": {"source": "a calculated one from the Alexandria database", "space_group": "P-4m2", "cell": {"a": 3.979, "c": 9.741}, "sites": [["Y", "2g", 0, 0.5, 0.2565], ["Ni", "1a", 0, 0, 0], ["Ni", "2g", 0, 0.5, 0.6203], ["Zn", "1b", 0.5, 0.5, 0], ["Si", "1c", 0.5, 0.5, 0.5], ["Si", "1d", 0, 0, 0.5], ["Si", "2g", 0, 0.5, 0.8557]]}}, "values": {"formation_energy_eV_per_atom": -0.794, "energy_above_hull_meV_per_atom": 0, "cohesive_energy_eV_per_atom": 5.03, "band_gap_eV": 0.0, "states_at_fermi_level_per_eV_per_atom": 0.31, "unenhanced_sommerfeld_coefficient_mJ_per_K2_per_mol_of_atoms": 0.73, "density_g_per_cm3": 5.84, "volume_Å3_per_atom": 15.11, "magnetic_order": "none", "dimensions_of_bonding": 3, "is_polar": false, "nearest_neighbours_Å": {"Ni–Si": 2.28, "Zn–Si": 2.42, "Y–Si": 3.0}, "neighbours": {"Y": "8 Si (4 at 3.00 and 4 at 3.07 Å), 6 Ni (4 at 3.03 and 2 at 3.18 Å) and 2 Zn at 3.18 Å", "Ni1": "4 Si at 2.42 Å, 4 Zn at 2.79 Å and 4 Y at 3.18 Å", "Ni2": "5 Si (1 at 2.28 and 4 at 2.30 Å) and 4 Y at 3.03 Å", "Zn": "4 Si at 2.42 Å, 4 Ni at 2.79 Å and 4 Y at 3.18 Å", "Si1 and Si2": "4 Ni at 2.30 Å, 4 Si at 2.79 Å and 4 Y at 3.07 Å", "Si3": "3 Ni (1 at 2.28 and 2 at 2.42 Å), 2 Zn at 2.42 Å and 4 Y at 3.00 Å"}, "shortest_distances_of_other_pairs_Å": {"Ni–Ni": 3.65, "Y–Y": 3.95, "Zn–Zn": 3.95}, "lowest_mixture_of_other_formulas": [{"formula": "YNi2Si2", "space_group": "I4/mmm", "share_of_atoms": 0.441, "formation_energy_eV_per_atom": -0.873, "structure_is_from": "the Materials Project"}, {"formula": "Y2Ni3Si5", "space_group": "Ibam", "share_of_atoms": 0.235, "formation_energy_eV_per_atom": -0.807, "structure_is_from": "the Materials Project"}, {"formula": "YNiSi2", "space_group": "Cmcm", "share_of_atoms": 0.212, "formation_energy_eV_per_atom": -0.872, "structure_is_from": "the Materials Project"}, {"formula": "Y2Zn17", "space_group": "R-3m", "share_of_atoms": 0.112, "formation_energy_eV_per_atom": -0.283, "structure_is_from": "the Materials Project"}], "energy_above_that_mixture_meV_per_atom": -2}, "notes_on_the_results": {"notes": ["The formation energy is relative to hcp Y (ferromagnetic in r²SCAN, unlike the real metal; the moments lower that metal by about 40 meV per Y atom), ferromagnetic fcc Ni, hcp Zn and diamond Si.", "No lower state came from starting with parallel or opposed spins."]}, "run_times": {"relaxation_and_ground_state": ["The learned potential PET-OMat, first guess at the structure, which DFT may not use (10 atoms): 13 s on 4 vCPUs (AMD EPYC).", "r²SCAN single point, 6 runs (10 atoms): from 11 s (64 k-points, spin-polarised) to 20 s (256 k-points, spin-polarised, light settings) on 4 vCPUs (AMD EPYC), summing to 93 s.", "r²SCAN single point, 3 runs (20 atoms, 128 k-points, spin-polarised, light settings): 14 to 23 s each on 16 vCPUs (AMD EPYC), summing to 51 s.", "r²SCAN relaxation (10 atoms, 256 k-points, 5 steps): 22 s on 4 vCPUs (AMD EPYC).", "r²SCAN single point with band energies (10 atoms, 294 k-points, bands at 156 k-points): 10 s on 16 vCPUs (AMD EPYC).", "Together these used 25 vCPU-minutes."]}}